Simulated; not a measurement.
{"formula": "La3Pd8Au", "space_group": "R3m", "property": "electric field gradients and quadrupole couplings", "method": {"name": "r²SCAN", "program": "our DFT code", "known_error": "These runs use's own PAW data, which differ from the ground state's."}, "notes": ["The gradients are for atoms at rest. Vzz is the tensor's principal value of largest size. A coupling is the size of eQVzz/h, for the isotope's tabulated quadrupole moment Q (Stone, IAEA, INDC(NDS)-0833, 2021). A site's number counts its element's sites in the structure's order.", "Spin–orbit coupling is left out, which can move the gradients at and beside Au. In our tests it moved some heavy elements' by next to nothing, and Bi's in Bi₂Se₃ by over half."], "caution": "Some of these results are doubtful; see the notes after them.", "values": {"sites": {"La1": {"Vzz_1e21_V_per_m2": 11.6, "asymmetry": 0.0, "isotope": "139La", "quadrupole_coupling_size_MHz": 57.7, "highest_NQR_line_MHz": 12.4}, "La2": {"Vzz_1e21_V_per_m2": 3.21, "asymmetry": 0.0, "isotope": "139La", "quadrupole_coupling_size_MHz": 16.0, "highest_NQR_line_MHz": 3.43}, "La3": {"Vzz_1e21_V_per_m2": -2.41, "asymmetry": 0.0, "isotope": "139La", "quadrupole_coupling_size_MHz": 12.0, "highest_NQR_line_MHz": 2.57}, "Pd1": {"Vzz_1e21_V_per_m2": -8.53, "asymmetry": 0.0, "isotope": "105Pd", "quadrupole_coupling_size_MHz": 136, "highest_NQR_line_MHz": 40.9}, "Pd2": {"Vzz_1e21_V_per_m2": -15.5, "asymmetry": 0.0, "isotope": "105Pd", "quadrupole_coupling_size_MHz": 247, "highest_NQR_line_MHz": 74.1}, "Pd3": {"Vzz_1e21_V_per_m2": -12.8, "asymmetry": 0.9, "isotope": "105Pd", "quadrupole_coupling_size_MHz": 205, "highest_NQR_line_MHz": 55.0}, "Pd4": {"Vzz_1e21_V_per_m2": -14.7, "asymmetry": 0.25, "isotope": "105Pd", "quadrupole_coupling_size_MHz": 235, "highest_NQR_line_MHz": 69.6}, "Au": {"Vzz_1e21_V_per_m2": -5.38, "asymmetry": 0.0, "Vzz_axis": "along c (towards a neighbouring La)", "isotope": "197Au", "quadrupole_coupling_size_MHz": 71.2, "highest_NQR_line_MHz": 35.6}}}, "structure": {"cell": {"a": 5.453, "c": 27.008}, "sites": [["La", "3a", 0, 0, 0], ["La", "3a", 0, 0, 0.1316], ["La", "3a", 0, 0, 0.5244], ["Pd", "3a", 0, 0, 0.3222], ["Pd", "3a", 0, 0, 0.8224], ["Pd", "9b", 0.1667, 0.8333, 0.406], ["Pd", "9b", 0.1684, 0.8316, 0.9051], ["Au", "3a", 0, 0, 0.6431]], "relaxed_in": "r²SCAN", "starting_structure": "a calculated one from the Alexandria database"}, "ground_state": {"method": "r²SCAN", "program": "our DFT code", "energy_above_hull_meV_per_atom": 28, "magnetic_order": "none"}, "notes_on_the_results": {"notes": ["By Löwdin's projections in our DFT code, Au's d orbitals hold 9.69 electrons, and dxy + dx²−y² − (dxz + dyz)/2 − dz² is 0.00, with z along the axis of Vzz. These counts move charge from anions to cations, so they compare only between sites with like neighbours, and to about 0.03 electron. A positive imbalance makes Vzz more positive, but uneven p orbitals, which aren't counted, often outweigh it.", "The gradient at Pd1, Pd2, Pd3 and Pd4 is what is left of large parts that cancel. In our repeats of gradients over 0.3 × 10²¹ V/m² that passed our other checks, our DFT code's and VASP's sizes differed by over a quarter at 3 of 36 sites of Pd.", "The gradient at Au is less sure than the known error says. Those of linear gold(I) were 11 to 38% too small, and those of square-planar gold(III) up to 1.9 mm/s off, most of all where the measured one is near zero.", "At La1, La2, La3, Pd1, Pd2, Pd3 and Pd4, a coarser mesh of k-points may change the gradient by up to a quarter, or by 0.04 × 10²¹ V/m² where it is small.", "Where the asymmetry is near 1, Vzz's sign and axis say little."]}, "run_times": {"this_property": ["Our DFT code, r²SCAN single point with electric field gradients (12 atoms, 864 k-points): 4.3 min on 4 vCPUs (Intel Xeon).", "Our DFT code, r²SCAN single point with electric field gradients on a coarser k-mesh as a check (12 atoms, 500 k-points): 84 s on 4 vCPUs (Intel Xeon).", "Our DFT code, r²SCAN single point (12 atoms, 500 k-points): 2.4 min on 4 vCPUs (Intel Xeon).", "Together these used 32 vCPU-minutes."]}}